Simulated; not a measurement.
{"formula": "K2CuCrSe4", "space_group": "Fddd", "property": "magnetic ground state among collinear orders", "method": {"name": "r²SCAN+rVV10", "program": "dft", "known_error": "On metals of V to Ni other than oxides and halides in our tests, it told rightly whether a magnet has a net moment or is an antiferromagnet in 82 of 96, made strong magnets' net moments 14% too large on average, and gave moments to 13 of 22 that have no magnetic order. Its competing phases and elements may have used any of our builds. Put on one zero, their energies agreed within 0.13 meV per atom in nine of ten, but about one magnetic run in fifty ended in another state."}, "notes": ["The moments are spins alone, and a site's is that within a sphere whose radius is about 0.4 of its atom's shortest bond.", "The polarisation is averaged over about 0.1 eV.", "Without a U, r²SCAN+rVV10 can turn an insulating sulfide or selenide with moments into a metal, as r²SCAN did GaV₄S₈ in our tests, though most such metals had no gap in HSE06 either.", "r²SCAN+rVV10 can give a metal moments that are too large, or that the real one lacks, and can choose the wrong order."], "caution": "Some of these results are doubtful; see the notes after them.", "values": {"magnetic_order": "ferromagnetic", "kind_of_order_is_decided_in_this_method": false, "net_moment_μB_per_formula_unit": 1.0, "magnetisation_T": 0.055, "site_moments_μB": {"Cu": -0.12, "Cr": 1.53, "Se": -0.08}, "spin_polarisation_at_fermi_level_percent": 100, "whole_band_gap_of_the_insulating_spin_eV": 1.75, "list_of_orders": [{"order": "parallel spins", "energy_meV_per_magnetic_atom": 0}, {"order": "spins opposed in none of the Cr–Cr pairs at 5.66 Å, half at 6.75 Å and none at 7.04 Å", "energy_meV_per_magnetic_atom": 2.1}, {"order": "spins opposed in none of the Cr–Cr pairs at 5.66 Å, all at 6.75 Å and none at 7.04 Å", "energy_meV_per_magnetic_atom": 4.2}, {"order": "spins opposed in none of the Cr–Cr pairs at 5.66 Å, 1/4 at 6.75 Å and half at 7.04 Å", "energy_meV_per_magnetic_atom": 12.9}, {"order": "spins opposed in all of the Cr–Cr pairs at 5.66 Å, 3/4 at 6.75 Å and half at 7.04 Å", "energy_meV_per_magnetic_atom": 54}]}, "structure": {"origin_choice": 2, "cell": {"a": 5.656, "b": 12.904, "c": 23.024}, "sites": [["K", "16g", 0.125, 0.125, 0.4443], ["Cu", "8a", 0.125, 0.125, 0.125], ["Cr", "8b", 0.125, 0.125, 0.625], ["Se", "32h", 0.1091, 0.2731, 0.9321]], "relaxed_in": "r²SCAN+rVV10", "starting_structure": "a calculated one, made by putting other elements into a structure from the Materials Project or the Crystallography Open Database and relaxing it with the learned potential PET-OMat"}, "ground_state": {"method": "r²SCAN+rVV10", "program": "dft", "energy_above_hull_meV_per_atom": 77}, "notes_on_the_results": {"notes": ["By their coarse meshes of k-points, the list's energies can be several meV off.", "The magnetic order is undecided, since the lowest states are too close to rank with confidence. One of them has opposed spins and no net moment, and the values are for another.", "This is the lowest state found from 13 collinear starts. The list's distances and energies, per Cr, are from rougher runs with fewer k-points, on the structure relaxed from parallel spins. With the full k-points, and relaxed only where that promised a gain, the best other state lies 2.0 meV per Cr higher. The list leaves out further states, from +25 up.", "It is a half-metal, with its gap in the minority spin."]}}